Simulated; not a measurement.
{"formula": "Ag2GeO3", "space_group": "P2_12_12_1", "property": "surface energy and band edges", "of": {"face": "(0 1 1)", "termination": "Ag, with half a plane of Ag at 0.49 Å and O at 1.20 Å beneath it as cut"}, "method": {"name": "r²SCAN on a slab, with HSE06 for the band edges that are marked so", "program": "dft", "known_error": "In our tests on ten faces, ionisation energies were on average 0.4 eV off in HSE06 and 0.8 in r²SCAN, and up to 1.1 and 1.7 too low (MgO), and seven faces' affinities 0.3 and 0.4 eV off on average, and up to 0.9 and 1.2; the surface energy is untested."}, "notes": ["The cut isn't flat, but goes round some atoms.", "The Ag–Ag pairs were taken for bonds by their distances alone. Here those atoms are at most weakly bonded to each other, so those pairs are better read as contacts.", "The slab is bare and stoichiometric. A learned potential (PET-OMat) chose its cut and starting positions, from which r²SCAN relaxed it, with its middle held. A reconstruction may have been missed.", "The remaining notes are on the crystal's structure and ground state.", "r²SCAN puts Cu's and Ag's filled d levels too high, so such a compound's gap is typically 0.8 to 1.5 eV too narrow, and can close."], "values": {"surface_energy_J_per_m2": 0.69, "ionisation_energy_eV": 4.83, "electron_affinity_eV": 4.4, "ionisation_energy_hse06_eV": 5.35, "electron_affinity_hse06_eV": 4.04, "gap_at_face_eV": 0.43, "tensile_surface_stress_averaged_over_directions_N_per_m": -0.1, "outer_atoms_move_out_from_slab_middle_A": {"Ag": -0.61}}, "structure": {"cell": {"a": 4.655, "b": 6.985, "c": 10.569}, "sites": [["Ag", "4a", 0.0174, 0.1039, 0.2729], ["Ag", "4a", 0.0905, 0.1292, 0.6245], ["Ge", "4a", 0.019, 0.6319, 0.5646], ["O", "4a", 0.1516, 0.9154, 0.959], ["O", "4a", 0.1945, 0.6436, 0.7107], ["O", "4a", 0.2279, 0.3282, 0.9404]], "relaxed_in": "r²SCAN", "starting_structure": "a calculated one from the Materials Project", "slab": {"atoms": 72, "thickness_A": 17.5, "surface_cell": {"a": 4.65, "b": 12.67, "gamma": 90.0}}}, "ground_state": {"method": "r²SCAN", "program": "dft", "energy_above_hull_meV_per_atom": 15, "magnetic_order": "none"}, "notes_on_the_results": {"notes": ["The cut breaks 10.2 Ag–O (2.14 to 2.46 Å) and 3.4 Ag–Ag (2.93 Å) bonds per nm², besides 6.8 Ag–O (2.66 to 2.67 Å) contacts, for the two new faces together.", "Another cut of this face gives 0.68 J/m²."]}, "run_times": {"this_property": ["The learned potential PET-OMat, first guess at the structure, which DFT may not use (24 atoms): 12 s on 4 vCPUs (AMD EPYC).", "The learned potential PET-OMat, screening and relaxations of candidate slabs, 3 runs (at most 128 atoms): from 1.7 min (1 face) to 19 min (17 faces) on 16 vCPUs (AMD EPYC), summing to 24 min.", "r²SCAN relaxation in a fixed cell, 10 runs (cell with vacuum): from 34 s (48 atoms, 15 k-points, 5 steps) to 96 s (72 atoms, 10 k-points, 7 steps) on 16 vCPUs (AMD EPYC), summing to 11 min.", "r²SCAN single point, 16 runs: from 16 s (24 atoms, 126 k-points) to 74 s (72 atoms, 21 k-points, cell with vacuum) on 16 vCPUs (AMD EPYC), summing to 10 min.", "r²SCAN single point, 2 runs (24 atoms): 29 s (12 k-points, cell with vacuum) and 38 s (105 k-points) on 4 vCPUs (AMD EPYC).", "r²SCAN single point with band energies, 5 runs (cell with vacuum): from 71 s (48 atoms, 35 k-points, bands at 22 k-points) to 2.4 min (72 atoms, 21 k-points, bands at 18 k-points) on 16 vCPUs (AMD EPYC), summing to 10 min.", "r²SCAN single point with band energies (24 atoms, 64 k-points, bands at 1 k-point): 29 s on 4 vCPUs (AMD EPYC).", "HSE06 single point with band energies (24 atoms, 64 k-points, bands at 1 k-point): 1.9 min on 32 vCPUs (Intel Xeon).", "HSE06 single point, 5 runs (cell with vacuum): from 9.0 min (24 atoms, 12 k-points) to 2.6 h (48 atoms, 8 k-points) on 16 vCPUs, summing to 6.1 h.", "Together these used 113 vCPU-hours.", "These runs were for 5 cuts of its faces together."]}}